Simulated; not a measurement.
{"formula": "KCr(C2O4)2·2H2O", "space_group": "C2/m", "property": "lattice thermal conductivity", "of": {"temperature_K": 600}, "method": {"name": "the phonons' Boltzmann equation with three-phonon, four-phonon and isotope scattering but none by spins, and wave-like tunnelling between branches, on forces from r²SCAN+U", "program": "The DFT code, phono3py 4.13 and FourPhonon 1.3, with our own scripts for the force constants", "known_error": "In our tests near 300 K, some in PBEsol, crystals that were too anharmonic for this method or had imaginary modes came out at 0.3 to 4 times the measured value."}, "notes": ["The forces are those of the ferromagnetic state that was calculated, at 0 K. Heat that the spins carry is left out, and so is their scattering of phonons. That scattering would lower the lattice's part, above all where the spins are disordered. In our test at 300 K, MnF₂, MnO and MnTe, and NiO and Fe₂O₃ with a U, came out at 0.7 to 1.4 times their measured conductivities, but Cr₂O₃ at 3.4 times.", "An element's sites are numbered in the order in which the structure lists them.", "Wavevectors q are in the reciprocal axes of the conventional cell.", "The remaining notes are on the crystal's structure and ground state.", "In our tests on oxides, the gap in r²SCAN with a U missed measured ones by 0.5 eV on average, and was about as often too wide as too narrow.", "r²SCAN+U can choose the wrong magnetic order, or give one to a crystal that really has none."], "caution": "Some of these results are doubtful; see the notes after them.", "structure": {"cell": {"a": 6.593, "b": 7.164, "c": 9.932, "beta": 91.36}, "sites": [["K", "2a", 0, 0, 0], ["Cr", "2d", 0, 0.5, 0.5], ["H", "8j", 0.1503, 0.1129, 0.4013], ["C", "8j", 0.1298, 0.3915, 0.2466], ["O", "4i", 0.2085, 0, 0.4449], ["O", "8j", 0.0624, 0.3194, 0.3574], ["O", "8j", 0.1907, 0.3032, 0.1512]], "relaxed_in": "r²SCAN+U (U = 1 eV on Cr)", "starting_structure": "a measured one from the Crystallography Open Database"}, "values": {"conductivity_W_per_m_K": null}, "ground_state": {"method": "r²SCAN+U", "program": "dft", "energy_above_hull_meV_per_atom": 54, "magnetic_order": "ferromagnetic", "kind_of_order_is_decided_in_this_method": false}, "notes_on_the_results": {"notes": ["The conductivity isn't settled, since the calculation gives its phonons a mean width of 28.4% of their frequencies, counting none as over 100%, which is too wide for the method, whose limit is 8%. That width may be the method's error, since the crystal has stiff bonds, with phonons up to 3282 cm⁻¹, and where such bonds swing, as in a molecular ion, this method can overstate four-phonon scattering. Without four-phonon scattering, whose calculated rates are unsure once they are so high, the mean width would be 6.7%. The fitted force constants give no imaginary phonon.", "The solution itself came to 1.15 W/(m K), as a mean over directions. That and the figures below may be far off, and count as no values. In our tests, crystals that were too anharmonic mostly came out at 0.4 to 0.9 times their measured conductivities, but CuI at 4 times. The force constants were fitted to the forces in 70 randomly displaced supercells, with Born charges found by perturbation theory with PBEsol+U, on the crystal as relaxed in that, with a U of 2.8 eV on Cr.", "By direction, the solution came to 0.71 W/(m K) along a, 1.49 along b and 1.27 along c, and its principal values are 0.63, 1.33 and 1.49. The lowest lies 18° from the normal to b and c.", "The heat capacity is 2.64 MJ/(m³ K). In displacements as large as classical thermal motion's, the cubic forces are 21% of the harmonic ones. The strongest bonds set that figure, which says little of a loosely held atom. Over all the modes, most of which carry little heat, the phonons' widths are on average 28.4% of their frequencies, and would be 6.7% without four-phonon scattering. Four-phonon collisions make 44% of the scattering of those that carry the heat.", "Half of the heat is carried by phonons below 46 cm⁻¹, and nine tenths below 433, in a spectrum that reaches 3282 and whose widest gap runs from 1787 to 3162. Half is carried by free paths of over 1.7 nm, in modes that hold 0.78% of the heat capacity. Half is carried by phonons that are faster than 2.1 km/s, and half by those that live longer than 0.84 ps. These medians follow whichever modes still carry the heat, so more scattering can raise them. Those figures are of the mean over directions. In the worst one, half of the heat is carried by modes that hold 0.40% of the heat capacity, and the carriers' velocities have a median component that way of 1.6 km/s, and their lifetimes a median of 0.99 ps. In the best, those are 0.96%, 1.5 km/s and 0.50 ps.", "By frequency, in steps of 100 cm⁻¹ from zero, the shares of the heat are 79, 5, 3, 2, 3 and 4%, with 4% above 600. By branch, counted from the lowest at each wavevector, the first 6 carry 22, 23, 23, 4, 4 and 2%, and the other 54 together 22%.", "These are the 8 modes with the largest shares of the heat on this mesh of 350 wavevectors, each with its number of equivalent wavevectors, its frequency, speed and lifetime, and their joint share: branch 3 at q = (1/7, 0, 0), ×2, 30 cm⁻¹, 4.0 km/s, 3.6 ps, 5.0%; branch 3 at q = (0, 0, 1/5), ×2, 32 cm⁻¹, 4.9 km/s, 2.3 ps, 4.3%; branch 2 at q = (1/7, 1/5, 0), ×4, 32 cm⁻¹, 3.2 km/s, 1.7 ps, 3.1%; branch 2 at q = (0, 1/5, 1/5), ×4, 34 cm⁻¹, 3.1 km/s, 1.7 ps, 3.0%; branch 1 at q = (1/7, 0, 0), ×2, 17 cm⁻¹, 2.3 km/s, 6.5 ps, 2.9%; branch 2 at q = (1/7, 0, 0), ×2, 19 cm⁻¹, 3.0 km/s, 2.9 ps, 2.2%; branch 3 at q = (0, 1/5, 0), ×2, 44 cm⁻¹, 4.1 km/s, 0.98 ps, 2.0%; branch 3 at q = (1/7, 1/5, 0), ×4, 49 cm⁻¹, 3.4 km/s, 0.88 ps, 1.8%. The modes nearest Γ also stand for the longer waves that the mesh misses, so their shares, and those of the lowest frequencies, depend on the mesh. The four-phonon rates are sampled at random, so the lifetime and share of a mode that is scattered mostly that way can be far off.", "It would be 25% higher without four-phonon scattering, the same with one isotope of each element, and the same by relaxation times. Tunnelling between modes gives 83% of it, or 0.96 W/(m K), which is left out of the shares of the heat above. Our own correction for the longest sound waves, which phono3py's mesh samples poorly, gives 3% of the conductivity. In grains of 100 nm, whose walls scatter every phonon, it is 1.14 W/(m K), or 99% as much. That includes 0.96 W/(m K) of tunnelling, which was calculated again with the walls' scattering added to the modes' widths. Of the heat in those grains, tunnelling aside, half is carried below 48 cm⁻¹ and nine tenths below 438, and the lowest three branches carry 67%. With tunnelling, the conductivity within such a grain is 0.70 W/(m K) along a, 1.48 along b and 1.26 along c. Tunnelling isn't calculated again for the mean values without four-phonon scattering and with one isotope of each element, but is held at 0.96 W/(m K).", "By the fitted force constants, the lowest optical mode at Γ is 64 cm⁻¹, moving the atoms mostly along b, with 79% of its kinetic energy on O (53% on O3 and 18% on O2) and 20% on C; and the lowest mode of the waves that double the cell, at q = (0, 0, 1/2), is 27 cm⁻¹, moving the atoms mostly along a, with 58% of its kinetic energy on O (29% on O2 and 15% on O1), 25% on Cr and 15% on C. Under 40 cm⁻¹ the fit can be off by tens of cm⁻¹, and can hide a weak instability. A mode can be low because its atoms are heavy, so these shares needn't show which atom is held most loosely.", "At 600 K its phonons are strongly damped. Heat then also shifts their frequencies, which is left out, and can change the value by a third or more. The widths and the four-phonon share may be too high, and the conductivity too low, since the crystal has stiff bonds, with phonons up to 3282 cm⁻¹, and where such bonds swing, as in a molecular ion, this method can overstate four-phonon scattering. Hydrogen's zero-point motion is large, and its effect on the force constants is left out. In our test, r²SCAN gave LiH 1.5 times its measured conductivity, and NaH 3 times a pressed pellet's.", "In its harmonic spectrum, by frozen waves, a mode at Γ or on the zone's boundary is too soft, beside the calculation's noise, to be sure of its frequency or that it's real.", "The remaining notes are on the crystal's structure and ground state.", "The magnetic order is undecided, since the lowest states are too close to rank with confidence.", "The gap depends on the order: in r²SCAN+U and on the same k-points, another state, with opposed spins and no net moment, has a gap that is 0.08 eV wider."]}, "run_times": {"this_property": ["Drawing of randomly displaced supercells: 3 s on 4 vCPUs (AMD EPYC).", "r²SCAN+U single point, 74 runs (spin-polarised): from 10 s (80 atoms, 4 k-points) to 30 s (100 atoms, 2×2×2 k-mesh) on 16 vCPUs (AMD EPYC), summing to 22 min.", "PBEsol+U single point (20 atoms, 48 k-points, spin-polarised): 13 s on 4 vCPUs (AMD EPYC).", "PBEsol+U single point (20 atoms, 192 k-points, spin-polarised): 13 s on 16 vCPUs (AMD EPYC).", "PBEsol+U relaxation (20 atoms, 48 k-points, spin-polarised, 7 steps): 12 s on 16 vCPUs (AMD EPYC).", "PBEsol+U single point with band energies, 3 runs (20 atoms, 192 k-points, spin-polarised): from 14 s (bands at 80 k-points) to 17 s (bands at 56 k-points) on 16 vCPUs (AMD EPYC), summing to 45 s.", "PBEsol+U DFPT permittivity and Born charges with their ground state (20 atoms, 48 k-points, further k-points of its own for the field's response, spin-polarised): 29 s on 16 vCPUs (AMD EPYC).", "phono3py and FourPhonon, phonon Boltzmann transport with three-phonon scattering and randomly sampled four-phonon processes, after a fit of force constants to given forces (20 atoms, 350 three-phonon q-points): 4.9 min on 16 vCPUs (AMD EPYC).", "Together these used 7.7 vCPU-hours."]}}